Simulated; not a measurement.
{"material": "amorphous Al₀.₅Mg₀.₅O₁.₀₇N₀.₁₂ on 4H-SiC", "family": "amorphous insulators on GaN and silicon carbide", "design": {"channel": "4H-SiC", "host": "Al", "guest": "Mg", "share": 0.5, "nitrogen": 0.1}, "what": "one cell of amorphous Al₀.₅Mg₀.₅O₁.₀₇N₀.₁₂", "formula": "Al29Mg29N7O62", "method": "Quenched from the melt with the learned potential PET-MAD, which also gave the vibrations, and relaxed with its cell in r²SCAN (our DFT code). The gap with vibrations is from one snapshot, so its difference from the gap at rest is noisy. A gap is at Γ. It passes over one filled level for every 20 anions, and up to as many empty ones that are spread over fewer than ten atoms. The optical permittivity is from r²SCAN in VASP.", "check_against_measurements": {"summary": "Barriers for holes were compared with 18 photoemission values from three groups, mostly of simple oxides on GaN. A change of insulator within one group's values was 0.63 eV off, against 1.03 eV for predicting no change, but among the metal oxides alone it was hardly better than predicting no change. Barriers for electrons failed the same check (1.6 eV off, no better than no change), and oxynitrides, the interface's own dipole and the other properties are unchecked.", "properties": {"barrier for holes": {"bar": "missed, with an error in a change of 0.63 eV, where 0.5 was allowed and predicting no change gives 1.03", "least_change_taken_as_resolved": "0.65 eV"}}, "failed": {"barrier for electrons": "an error in a change of 1.63 eV, against a bar of 0.50 and 1.60 for predicting no change"}}, "known_limit": "Against 12 measured cases on GaN and SiC, ten of this method's conduction edges were within about 0.8 eV, as often high as low. MgO's was about 3 eV too low, and that of an oxide of Al and Ti 1.5 eV too high. So a change in the barrier for electrons between insulators was no better than predicting none.", "caveats": ["By our own rule, a cell is partly crystallised if its cations' strongest Bragg peak is over half a perfect crystal's. Glassy ones have 0.15 to 0.4 of it, and some lie between.", "The hybrid's gaps of these glasses can miss those of real films by about 2 eV either way. Silica's is 9.9 eV against a measured 8.9 (Afanas'ev and Stesmans, 2000), and MgO's barriers on GaN are 2.3 eV for holes and 0.1 for electrons, against a measured 1.2 and 2.8 (Supardan and colleagues, 2019)."], "quench_ps": 13.8, "partly_crystallised": false, "density_g_cm3": 2.855, "optical_permittivity_zz": 2.889, "gap_ev": {"r2scan": 3.067, "hse06": 3.919, "dielectric_dependent_pbe0": 5.472, "dielectric_dependent_pbe0_with_vibrations": 5.107}, "cations": {"Al": {"anions_around": 4.034, "median_bond_angstrom": 1.781}, "Mg": {"anions_around": 4.483, "median_bond_angstrom": 2.04}}, "largest_force_left_ev_angstrom": 0.029, "structure_from_learned_potential": {"lattice_angstrom": [[11.436, 0.0, 0.0], [0.0, 11.436, 0.0], [0.0, 0.0, 11.436]], "sites_fractional": [["Al", 0.0708, 0.7178, 0.1769], ["Mg", 0.4242, 0.5202, 0.1743], ["Mg", 0.9062, 0.1409, 0.5777], ["O", 0.7827, 0.4538, 0.9008], ["O", 0.9229, 0.5654, 0.7668], ["O", 0.395, 0.5429, 0.481], ["Al", 0.8099, 0.1239, 0.8304], ["O", 0.9008, 0.7716, 0.4225], ["N", 0.1538, 0.5135, 0.4694], ["O", 0.3766, 0.3601, 0.2224], ["Mg", 0.5016, 0.0635, 0.7748], ["Mg", 0.7245, 0.967, 0.5323], ["O", 0.9452, 0.0946, 0.2136], ["N", 0.3155, 0.7969, 0.4976], ["Al", 0.5306, 0.4217, 0.9692], ["Mg", 0.2191, 0.3082, 0.216], ["Al", 0.8632, 0.3493, 0.9742], ["O", 0.5538, 0.444, 0.8144], ["Mg", 0.8714, 0.8732, 0.7282], ["O", 0.5449, 0.9551, 0.6396], ["Mg", 0.5008, 0.2589, 0.1743], ["Mg", 0.7168, 0.4192, 0.2056], ["O", 0.7337, 0.8163, 0.6337], ["Al", 0.5975, 0.8195, 0.7072], ["O", 0.1733, 0.144, 0.2646], ["O", 0.1268, 0.7212, 0.3224], ["O", 0.3536, 0.6566, 0.8754], ["O", 0.0245, 0.175, 0.4647], ["Mg", 0.0077, 0.8594, 0.9831], ["O", 0.774, 0.5806, 0.2521], ["O", 0.6964, 0.6226, 0.7799], ["Al", 0.228, 0.7389, 0.9106], ["O", 0.7658, 0.6761, 0.0169], ["Mg", 0.7826, 0.6929, 0.5248], ["O", 0.6149, 0.3354, 0.0653], ["Al", 0.5944, 0.8432, 0.3291], ["O", 0.9277, 0.7594, 0.8602], ["N", 0.3377, 0.0573, 0.8987], ["O", 0.4238, 0.1991, 0.6866], ["O", 0.4272, 0.8521, 0.0648], ["O", 0.6559, 0.192, 0.2516], ["Al", 0.0223, 0.6839, 0.7568], ["Mg", 0.846, 0.9252, 0.2445], ["O", 0.9795, 0.5909, 0.1693], ["Mg", 0.1985, 0.8491, 0.6344], ["Mg", 0.693, 0.9276, 0.9573], ["Al", 0.6854, 0.2309, 0.3969], ["Al", 0.2656, 0.1874, 0.6736], ["O", 0.5922, 0.8075, 0.8668], ["Al", 0.4349, 0.0006, 0.0138], ["Al", 0.3056, 0.2096, 0.9308], ["Mg", 0.0853, 0.3496, 0.4833], ["O", 0.6268, 0.7483, 0.2121], ["O", 0.1083, 0.9322, 0.4529], ["Mg", 0.431, 0.9411, 0.4994], ["Mg", 0.1742, 0.0896, 0.4833], ["O", 0.0258, 0.3619, 0.6569], ["O", 0.3232, 0.4783, 0.6971], ["Al", 0.0273, 0.1809, 0.3116], ["O", 0.2035, 0.043, 0.6749], ["O", 0.3408, 0.0749, 0.4496], ["Al", 0.979, 0.8677, 0.513], ["Al", 0.8176, 0.6341, 0.8762], ["O", 0.9346, 0.8046, 0.15], ["O", 0.4436, 0.2871, 0.9287], ["O", 0.2024, 0.2318, 0.0434], ["Al", 0.3073, 0.7909, 0.1468], ["Al", 0.9118, 0.4612, 0.658], ["O", 0.8936, 0.9742, 0.5835], ["Al", 0.2725, 0.4547, 0.5525], ["Al", 0.0427, 0.2719, 0.7791], ["N", 0.7606, 0.3954, 0.6417], ["O", 0.559, 0.2895, 0.4751], ["O", 0.2608, 0.4237, 0.9156], ["Mg", 0.5164, 0.641, 0.8214], ["Mg", 0.1138, 0.0884, 0.102], ["O", 0.8148, 0.9755, 0.8516], ["Mg", 0.4196, 0.3547, 0.7631], ["O", 0.086, 0.011, 0.9509], ["Al", 0.9939, 0.4381, 0.1963], ["Al", 0.6992, 0.4706, 0.769], ["O", 0.5101, 0.5601, 0.0242], ["Mg", 0.4071, 0.2186, 0.5016], ["Mg", 0.6581, 0.2478, 0.6297], ["Mg", 0.8024, 0.1495, 0.1342], ["O", 0.77, 0.3558, 0.3722], ["Al", 0.8421, 0.6695, 0.1494], ["O", 0.2058, 0.8512, 0.8097], ["Al", 0.2109, 0.8411, 0.3811], ["Al", 0.7734, 0.4541, 0.4879], ["O", 0.8029, 0.2047, 0.9666], ["Al", 0.4366, 0.6915, 0.5236], ["N", 0.1683, 0.7661, 0.0571], ["Al", 0.1451, 0.37, 0.993], ["O", 0.6681, 0.1714, 0.7787], ["O", 0.0106, 0.3417, 0.9167], ["O", 0.9302, 0.1725, 0.7488], ["O", 0.1295, 0.4306, 0.1276], ["Al", 0.2672, 0.5413, 0.8221], ["O", 0.6699, 0.5616, 0.4643], ["O", 0.1413, 0.6269, 0.8326], ["Mg", 0.616, 0.2048, 0.9434], ["O", 0.0313, 0.3364, 0.3067], ["O", 0.5523, 0.73, 0.4205], ["O", 0.445, 0.0957, 0.1425], ["O", 0.8709, 0.3697, 0.1261], ["Mg", 0.5692, 0.7239, 0.048], ["O", 0.5645, 0.4953, 0.2697], ["O", 0.1943, 0.2328, 0.8051], ["O", 0.8974, 0.5399, 0.5229], ["Al", 0.1991, 0.0009, 0.8407], ["O", 0.3437, 0.6598, 0.2215], ["O", 0.4946, 0.9557, 0.3304], ["Al", 0.6381, 0.6234, 0.3149], ["O", 0.2612, 0.9005, 0.2482], ["Mg", 0.527, 0.4528, 0.4283], ["O", 0.74, 0.1463, 0.5138], ["N", 0.251, 0.2875, 0.5472], ["Mg", 0.5989, 0.0349, 0.2172], ["Mg", 0.2592, 0.6061, 0.3641], ["N", 0.0335, 0.7682, 0.6263], ["Mg", 0.3448, 0.0436, 0.2793], ["Mg", 0.0315, 0.641, 0.468], ["O", 0.5668, 0.042, 0.9435], ["O", 0.7178, 0.929, 0.3623], ["O", 0.5, 0.7078, 0.6618], ["O", 0.7342, 0.9886, 0.1199]]}, "structure_after_r2scan": {"lattice_angstrom": [[11.452, -0.002, -0.111], [-0.002, 11.821, 0.084], [-0.111, 0.084, 11.074]], "sites_fractional": [["Al", 0.0704, 0.7158, 0.1728], ["Mg", 0.429, 0.5292, 0.1486], ["Mg", 0.9074, 0.134, 0.575], ["O", 0.7605, 0.4222, 0.8983], ["O", 0.9192, 0.5605, 0.7712], ["O", 0.4004, 0.5384, 0.4756], ["Al", 0.8089, 0.1263, 0.8352], ["O", 0.8874, 0.7872, 0.4008], ["N", 0.1596, 0.5148, 0.4642], ["O", 0.3835, 0.3683, 0.2315], ["Mg", 0.501, 0.0709, 0.7762], ["Mg", 0.7178, 0.9721, 0.5366], ["O", 0.9658, 0.1165, 0.1937], ["N", 0.3138, 0.7838, 0.4972], ["Al", 0.6242, 0.469, 0.9726], ["Mg", 0.2239, 0.3103, 0.2253], ["Al", 0.8647, 0.3408, 0.9808], ["O", 0.5541, 0.4461, 0.8223], ["Mg", 0.8691, 0.8809, 0.7298], ["O", 0.5436, 0.9549, 0.6473], ["Mg", 0.4748, 0.2675, 0.1315], ["Mg", 0.72, 0.4223, 0.2123], ["O", 0.733, 0.8193, 0.6392], ["Al", 0.5971, 0.8215, 0.7129], ["O", 0.1863, 0.1444, 0.271], ["O", 0.1271, 0.724, 0.322], ["O", 0.3502, 0.6682, 0.8795], ["O", 0.0295, 0.1693, 0.4667], ["Mg", 0.0025, 0.8631, 0.9846], ["O", 0.7756, 0.579, 0.26], ["O", 0.6933, 0.6147, 0.7803], ["Al", 0.2219, 0.7468, 0.9022], ["O", 0.7852, 0.6203, 0.0129], ["Mg", 0.7972, 0.7009, 0.5302], ["O", 0.618, 0.3536, 0.073], ["Al", 0.5776, 0.8404, 0.3299], ["O", 0.923, 0.7605, 0.8526], ["N", 0.329, 0.0451, 0.9014], ["O", 0.42, 0.2075, 0.7012], ["O", 0.4264, 0.8596, 0.0691], ["O", 0.6765, 0.1801, 0.2485], ["Al", 0.0133, 0.6787, 0.7503], ["Mg", 0.8063, 0.864, 0.2523], ["O", 0.9948, 0.5844, 0.1864], ["Mg", 0.1882, 0.8134, 0.6235], ["Mg", 0.69, 0.9377, 0.9593], ["Al", 0.6873, 0.2332, 0.3926], ["Al", 0.2639, 0.206, 0.6773], ["O", 0.6034, 0.8077, 0.8778], ["Al", 0.4352, 0.005, 0.0195], ["Al", 0.3043, 0.1902, 0.9361], ["Mg", 0.0933, 0.3529, 0.4851], ["O", 0.6408, 0.7566, 0.2143], ["O", 0.1129, 0.9221, 0.4634], ["Mg", 0.4247, 0.9324, 0.5081], ["Mg", 0.171, 0.0767, 0.4986], ["O", 0.0251, 0.3612, 0.6571], ["O", 0.3283, 0.4875, 0.7022], ["Al", 0.0405, 0.1828, 0.3105], ["O", 0.1867, 0.073, 0.6823], ["O", 0.3384, 0.0688, 0.467], ["Al", 0.9734, 0.866, 0.5019], ["Al", 0.8192, 0.6424, 0.8652], ["O", 0.9266, 0.7836, 0.1389], ["O", 0.4376, 0.2623, 0.9496], ["O", 0.2066, 0.2311, 0.0477], ["Al", 0.303, 0.7965, 0.1431], ["Al", 0.9117, 0.4579, 0.6562], ["O", 0.8952, 0.9708, 0.579], ["Al", 0.2808, 0.4586, 0.5525], ["Al", 0.0408, 0.2688, 0.7804], ["N", 0.7602, 0.3991, 0.6343], ["O", 0.5541, 0.2817, 0.4623], ["O", 0.2728, 0.4374, 0.9237], ["Mg", 0.5145, 0.6391, 0.8285], ["Mg", 0.1109, 0.0937, 0.0981], ["O", 0.8152, 0.9809, 0.8541], ["Mg", 0.4077, 0.3648, 0.8055], ["O", 0.0808, 0.0093, 0.9459], ["Al", 0.0079, 0.4355, 0.1972], ["Al", 0.6921, 0.4689, 0.7556], ["O", 0.5365, 0.583, 0.0126], ["Mg", 0.4091, 0.2107, 0.5109], ["Mg", 0.661, 0.2545, 0.6267], ["Mg", 0.8059, 0.1232, 0.1412], ["O", 0.762, 0.3613, 0.3741], ["Al", 0.8546, 0.643, 0.1488], ["O", 0.1947, 0.8552, 0.7943], ["Al", 0.2111, 0.8386, 0.3798], ["Al", 0.7689, 0.4676, 0.4807], ["O", 0.8034, 0.2008, 0.9765], ["Al", 0.4385, 0.682, 0.5239], ["N", 0.1625, 0.7715, 0.051], ["Al", 0.156, 0.3651, 0.9861], ["O", 0.6688, 0.1731, 0.7777], ["O", 0.0103, 0.3383, 0.9189], ["O", 0.9275, 0.1733, 0.7497], ["O", 0.1384, 0.4271, 0.1227], ["Al", 0.269, 0.5514, 0.8253], ["O", 0.6841, 0.5872, 0.4724], ["O", 0.1417, 0.6346, 0.8211], ["Mg", 0.6137, 0.2193, 0.9416], ["O", 0.0481, 0.3329, 0.3079], ["O", 0.5361, 0.723, 0.4092], ["O", 0.442, 0.0986, 0.1493], ["O", 0.8766, 0.3876, 0.1279], ["Mg", 0.5568, 0.745, 0.0509], ["O", 0.5634, 0.5088, 0.2637], ["O", 0.1974, 0.2509, 0.8146], ["O", 0.904, 0.5368, 0.5181], ["Al", 0.1912, 0.9999, 0.8324], ["O", 0.3435, 0.6623, 0.2063], ["O", 0.4794, 0.9496, 0.3329], ["Al", 0.6383, 0.6263, 0.3209], ["O", 0.2563, 0.9023, 0.2457], ["Mg", 0.4779, 0.42, 0.3776], ["O", 0.7411, 0.1486, 0.5157], ["N", 0.2605, 0.2993, 0.543], ["Mg", 0.599, 0.0364, 0.2338], ["Mg", 0.2643, 0.61, 0.359], ["N", 0.0162, 0.7522, 0.6096], ["Mg", 0.3379, 0.0451, 0.2855], ["Mg", 0.0348, 0.6317, 0.4579], ["O", 0.566, 0.0496, 0.948], ["O", 0.6957, 0.9284, 0.3701], ["O", 0.5006, 0.7128, 0.6662], ["O", 0.7323, 0.9728, 0.1282]]}, "run_times": ["r²SCAN and HSE06 on the channel's crystal in our DFT code (8 atoms): 8 s on 16 vCPUs (Intel Xeon).", "melt, quench and vibrations of the glass with PET-MAD, 6 runs (127 atoms): 1,495 to 3,050 s each on 4 vCPUs (AMD EPYC, Intel Xeon).", "r²SCAN relaxation of the glass in our DFT code, 6 runs (127 atoms): 108 to 503 s each on 16 vCPUs (Intel Xeon).", "levels of the glass in our DFT code, once with HSE06 and twice with dielectric-dependent PBE0, 6 runs (127 atoms): 316 to 411 s each on 16 vCPUs (Intel Xeon).", "melt and quench of the insulator on the channel with PET-MAD, 10 runs (302 atoms): 860 to 1,791 s each on 16 vCPUs (AMD EPYC, Intel Xeon).", "r²SCAN relaxation of the stack in our DFT code, 10 runs (398 atoms): 168 to 480 s each on 16 vCPUs (Intel Xeon)."]}